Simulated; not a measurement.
{"material": "amorphous B₀.₉Hf₀.₁O₀.₉₄N₀.₄ on 4H-SiC", "family": "amorphous insulators on GaN and silicon carbide", "design": {"channel": "4H-SiC", "host": "B", "guest": "Hf", "share": 0.1, "nitrogen": 0.3}, "what": "one periodic stack of amorphous B₀.₉Hf₀.₁O₀.₉₄N₀.₄ and 4H-SiC(0001), with two interfaces", "formula": "Hf5B49C120H24N25O58Si120", "method": "Quenched from the melt with the learned potential PET-MAD, and partly relaxed in r²SCAN with the channel's inner planes held. The barriers use this stack's line-up, HSE06 edges for the channel, and dielectric-dependent PBE0 edges for the vibrating glass. The channel is two mirrored halves, whose backs are capped with hydrogen and face each other across a gap.", "check_against_measurements": {"summary": "Barriers for holes were compared with 18 photoemission values from three groups, mostly of simple oxides on GaN. A change of insulator within one group's values was 0.63 eV off, against 1.03 eV for predicting no change, but among the metal oxides alone it was hardly better than predicting no change. Barriers for electrons failed the same check (1.6 eV off, no better than no change), and oxynitrides, the interface's own dipole and the other properties are unchecked.", "properties": {"barrier for holes": {"bar": "missed, with an error in a change of 0.63 eV, where 0.5 was allowed and predicting no change gives 1.03", "least_change_taken_as_resolved": "0.65 eV"}}, "failed": {"barrier for electrons": "an error in a change of 1.63 eV, against a bar of 0.50 and 1.60 for predicting no change"}}, "known_limit": "Against 12 measured cases on GaN and SiC, ten of this method's conduction edges were within about 0.8 eV, as often high as low. MgO's was about 3 eV too low, and that of an oxide of Al and Ti 1.5 eV too high. So a change in the barrier for electrons between insulators was no better than predicting none.", "caveats": ["By our own rule, a cell is partly crystallised if its cations' strongest Bragg peak is over half a perfect crystal's. Glassy ones have 0.15 to 0.4 of it, and some lie between.", "The hybrid's gaps of these glasses can miss those of real films by about 2 eV either way. Silica's is 9.9 eV against a measured 8.9 (Afanas'ev and Stesmans, 2000), and MgO's barriers on GaN are 2.3 eV for holes and 0.1 for electrons, against a measured 1.2 and 2.8 (Supardan and colleagues, 2019)."], "quench_ps": 13.8, "partly_crystallised": false, "strongest_bragg_peak_of_the_cations": 0.158, "barriers_ev": {"electrons": 2.391, "holes": 1.734}, "r2scan_gap_at_one_k_point_ev": 2.456, "largest_force_left_ev_angstrom": 0.09, "structure_from_learned_potential": {"lattice_angstrom": [[9.228, 5.328, 0.0], [-9.228, 5.328, 0.0], [0.0, 0.0, 46.972]], "sites_fractional": [["Si", 0.0021, 0.5069, 0.5851], ["Si", 0.1748, 0.8445, 0.5839], ["Si", 0.0022, 0.0045, 0.584], ["Si", 0.1695, 0.3414, 0.5805], ["Si", 0.3426, 0.6735, 0.5836], ["Si", 0.3448, 0.1699, 0.5835], ["Si", 0.4928, 0.4971, 0.5827], ["Si", 0.6716, 0.8318, 0.5833], ["Si", 0.4974, 0.9998, 0.5819], ["Si", 0.6669, 0.3326, 0.5823], ["Si", 0.8372, 0.6635, 0.5823], ["Si", 0.8296, 0.1742, 0.5831], ["C", 0.1726, 0.6734, 0.5721], ["C", 0.335, 0.0028, 0.5682], ["C", 0.1719, 0.1707, 0.5715], ["C", 0.3352, 0.5067, 0.5683], ["C", 0.5063, 0.8365, 0.5701], ["C", 0.503, 0.3377, 0.5695], ["C", 0.667, 0.6627, 0.5705], ["C", 0.8365, 0.0061, 0.5718], ["C", 0.6641, 0.1661, 0.5687], ["C", 0.8355, 0.4982, 0.5693], ["C", 0.0027, 0.8373, 0.5707], ["C", 0.0002, 0.3381, 0.5705], ["Si", 0.1677, 0.6681, 0.5306], ["Si", 0.3332, 0.0003, 0.5291], ["Si", 0.1677, 0.1667, 0.5302], ["Si", 0.334, 0.5017, 0.5289], ["Si", 0.5009, 0.8336, 0.5298], ["Si", 0.5006, 0.334, 0.5295], ["Si", 0.6663, 0.6652, 0.5299], ["Si", 0.834, 0.0012, 0.5303], ["Si", 0.666, 0.1664, 0.5292], ["Si", 0.8337, 0.4993, 0.5296], ["Si", 0.0009, 0.8343, 0.53], ["Si", 0.9994, 0.3345, 0.5299], ["C", 0.1667, 0.5, 0.5165], ["C", 0.3333, 0.8333, 0.5165], ["C", 0.1667, 1.0, 0.5165], ["C", 0.3333, 0.3333, 0.5165], ["C", 0.5, 0.6667, 0.5165], ["C", 0.5, 0.1667, 0.5165], ["C", 0.6667, 0.5, 0.5165], ["C", 0.8333, 0.8333, 0.5165], ["C", 0.6667, 1.0, 0.5165], ["C", 0.8333, 0.3333, 0.5165], ["C", 0.0, 0.6667, 0.5165], ["C", 0.0, 0.1667, 0.5165], ["Si", 0.1667, 0.5, 0.4762], ["Si", 0.3333, 0.8333, 0.4762], ["Si", 0.1667, 1.0, 0.4762], ["Si", 0.3333, 0.3333, 0.4762], ["Si", 0.5, 0.6667, 0.4762], ["Si", 0.5, 0.1667, 0.4762], ["Si", 0.6667, 0.5, 0.4762], ["Si", 0.8333, 0.8333, 0.4762], ["Si", 0.6667, 1.0, 0.4762], ["Si", 0.8333, 0.3333, 0.4762], ["Si", 0.0, 0.6667, 0.4762], ["Si", 0.0, 0.1667, 0.4762], ["C", 0.1667, 0.6667, 0.4628], ["C", 0.3333, 0.0, 0.4628], ["C", 0.1667, 0.1667, 0.4628], ["C", 0.3333, 0.5, 0.4628], ["C", 0.5, 0.8333, 0.4628], ["C", 0.5, 0.3333, 0.4628], ["C", 0.6667, 0.6667, 0.4628], ["C", 0.8333, 0.0, 0.4628], ["C", 0.6667, 0.1667, 0.4628], ["C", 0.8333, 0.5, 0.4628], ["C", 0.0, 0.8333, 0.4628], ["C", 0.0, 0.3333, 0.4628], ["Si", 0.1667, 0.6667, 0.4226], ["Si", 0.3333, 0.0, 0.4226], ["Si", 0.1667, 0.1667, 0.4226], ["Si", 0.3333, 0.5, 0.4226], ["Si", 0.5, 0.8333, 0.4226], ["Si", 0.5, 0.3333, 0.4226], ["Si", 0.6667, 0.6667, 0.4226], ["Si", 0.8333, 0.0, 0.4226], ["Si", 0.6667, 0.1667, 0.4226], ["Si", 0.8333, 0.5, 0.4226], ["Si", 0.0, 0.8333, 0.4226], ["Si", 0.0, 0.3333, 0.4226], ["C", 1.0, 0.5, 0.4093], ["C", 0.1667, 0.8333, 0.4093], ["C", 0.0, 0.0, 0.4093], ["C", 0.1667, 0.3333, 0.4093], ["C", 0.3333, 0.6667, 0.4093], ["C", 0.3333, 0.1667, 0.4093], ["C", 0.5, 0.5, 0.4093], ["C", 0.6667, 0.8333, 0.4093], ["C", 0.5, 1.0, 0.4093], ["C", 0.6667, 0.3333, 0.4093], ["C", 0.8333, 0.6667, 0.4093], ["C", 0.8333, 0.1667, 0.4093], ["Si", 1.0, 0.5, 0.369], ["Si", 0.1667, 0.8333, 0.369], ["Si", 0.0, 0.0, 0.369], ["Si", 0.1667, 0.3333, 0.369], ["Si", 0.3333, 0.6667, 0.369], ["Si", 0.3333, 0.1667, 0.369], ["Si", 0.5, 0.5, 0.369], ["Si", 0.6667, 0.8333, 0.369], ["Si", 0.5, 1.0, 0.369], ["Si", 0.6667, 0.3333, 0.369], ["Si", 0.8333, 0.6667, 0.369], ["Si", 0.8333, 0.1667, 0.369], ["C", 0.1667, 0.6667, 0.3556], ["C", 0.3333, 0.0, 0.3556], ["C", 0.1667, 0.1667, 0.3556], ["C", 0.3333, 0.5, 0.3556], ["C", 0.5, 0.8333, 0.3556], ["C", 0.5, 0.3333, 0.3556], ["C", 0.6667, 0.6667, 0.3556], ["C", 0.8333, 0.0, 0.3556], ["C", 0.6667, 0.1667, 0.3556], ["C", 0.8333, 0.5, 0.3556], ["C", 0.0, 0.8333, 0.3556], ["C", 0.0, 0.3333, 0.3556], ["H", 0.1667, 0.6667, 0.3328], ["H", 0.3333, 0.0, 0.3328], ["H", 0.1667, 0.1667, 0.3328], ["H", 0.3333, 0.5, 0.3328], ["H", 0.5, 0.8333, 0.3328], ["H", 0.5, 0.3333, 0.3328], ["H", 0.6667, 0.6667, 0.3328], ["H", 0.8333, 0.0, 0.3328], ["H", 0.6667, 0.1667, 0.3328], ["H", 0.8333, 0.5, 0.3328], ["H", 0.0, 0.8333, 0.3328], ["H", 0.0, 0.3333, 0.3328], ["Si", 0.9993, 0.5101, 0.9981], ["Si", 0.1647, 0.8324, 0.0004], ["Si", 0.9916, 0.0006, 0.9992], ["Si", 0.1636, 0.3338, 0.0001], ["Si", 0.3361, 0.6718, 0.0014], ["Si", 0.3308, 0.163, 0.9993], ["Si", 0.4952, 0.5011, 0.0007], ["Si", 0.6685, 0.8363, 0.0026], ["Si", 0.4973, 0.9946, 0.002], ["Si", 0.6686, 0.3306, 0.9985], ["Si", 0.8218, 0.6602, 0.9986], ["Si", 0.8277, 0.1669, 0.0007], ["C", 0.1667, 0.6683, 0.0136], ["C", 0.3304, 0.9987, 0.0133], ["C", 0.1637, 0.1643, 0.0122], ["C", 0.3301, 0.5008, 0.0136], ["C", 0.501, 0.8328, 0.0155], ["C", 0.4989, 0.3327, 0.0113], ["C", 0.6626, 0.6647, 0.014], ["C", 0.8329, 0.0046, 0.0147], ["C", 0.6617, 0.1646, 0.0139], ["C", 0.83, 0.5003, 0.0128], ["C", 0.9934, 0.8311, 0.0111], ["C", 0.9968, 0.3377, 0.0117], ["Si", 0.1663, 0.6665, 0.0537], ["Si", 0.3326, 0.9999, 0.0538], ["Si", 0.1659, 0.1658, 0.0532], ["Si", 0.3328, 0.5003, 0.0538], ["Si", 0.5003, 0.8332, 0.0547], ["Si", 0.5002, 0.3332, 0.0529], ["Si", 0.6662, 0.6658, 0.054], ["Si", 0.8337, 0.0014, 0.0543], ["Si", 0.666, 0.1666, 0.0539], ["Si", 0.8328, 0.5002, 0.0532], ["Si", 0.9983, 0.8325, 0.0529], ["Si", 0.9994, 0.3347, 0.0529], ["C", 0.1667, 0.5, 0.0669], ["C", 0.3333, 0.8333, 0.0669], ["C", 0.1667, 1.0, 0.0669], ["C", 0.3333, 0.3333, 0.0669], ["C", 0.5, 0.6667, 0.0669], ["C", 0.5, 0.1667, 0.0669], ["C", 0.6667, 0.5, 0.0669], ["C", 0.8333, 0.8333, 0.0669], ["C", 0.6667, 1.0, 0.0669], ["C", 0.8333, 0.3333, 0.0669], ["C", 0.0, 0.6667, 0.0669], ["C", 0.0, 0.1667, 0.0669], ["Si", 0.1667, 0.5, 0.1072], ["Si", 0.3333, 0.8333, 0.1072], ["Si", 0.1667, 1.0, 0.1072], ["Si", 0.3333, 0.3333, 0.1072], ["Si", 0.5, 0.6667, 0.1072], ["Si", 0.5, 0.1667, 0.1072], ["Si", 0.6667, 0.5, 0.1072], ["Si", 0.8333, 0.8333, 0.1072], ["Si", 0.6667, 1.0, 0.1072], ["Si", 0.8333, 0.3333, 0.1072], ["Si", 0.0, 0.6667, 0.1072], ["Si", 0.0, 0.1667, 0.1072], ["C", 0.1667, 0.6667, 0.1206], ["C", 0.3333, 0.0, 0.1206], ["C", 0.1667, 0.1667, 0.1206], ["C", 0.3333, 0.5, 0.1206], ["C", 0.5, 0.8333, 0.1206], ["C", 0.5, 0.3333, 0.1206], ["C", 0.6667, 0.6667, 0.1206], ["C", 0.8333, 0.0, 0.1206], ["C", 0.6667, 0.1667, 0.1206], ["C", 0.8333, 0.5, 0.1206], ["C", 0.0, 0.8333, 0.1206], ["C", 0.0, 0.3333, 0.1206], ["Si", 0.1667, 0.6667, 0.1608], ["Si", 0.3333, 0.0, 0.1608], ["Si", 0.1667, 0.1667, 0.1608], ["Si", 0.3333, 0.5, 0.1608], ["Si", 0.5, 0.8333, 0.1608], ["Si", 0.5, 0.3333, 0.1608], ["Si", 0.6667, 0.6667, 0.1608], ["Si", 0.8333, 0.0, 0.1608], ["Si", 0.6667, 0.1667, 0.1608], ["Si", 0.8333, 0.5, 0.1608], ["Si", 0.0, 0.8333, 0.1608], ["Si", 0.0, 0.3333, 0.1608], ["C", 1.0, 0.5, 0.1741], ["C", 0.1667, 0.8333, 0.1741], ["C", 0.0, 0.0, 0.1741], ["C", 0.1667, 0.3333, 0.1741], ["C", 0.3333, 0.6667, 0.1741], ["C", 0.3333, 0.1667, 0.1741], ["C", 0.5, 0.5, 0.1741], ["C", 0.6667, 0.8333, 0.1741], ["C", 0.5, 1.0, 0.1741], ["C", 0.6667, 0.3333, 0.1741], ["C", 0.8333, 0.6667, 0.1741], ["C", 0.8333, 0.1667, 0.1741], ["Si", 1.0, 0.5, 0.2144], ["Si", 0.1667, 0.8333, 0.2144], ["Si", 0.0, 0.0, 0.2144], ["Si", 0.1667, 0.3333, 0.2144], ["Si", 0.3333, 0.6667, 0.2144], ["Si", 0.3333, 0.1667, 0.2144], ["Si", 0.5, 0.5, 0.2144], ["Si", 0.6667, 0.8333, 0.2144], ["Si", 0.5, 1.0, 0.2144], ["Si", 0.6667, 0.3333, 0.2144], ["Si", 0.8333, 0.6667, 0.2144], ["Si", 0.8333, 0.1667, 0.2144], ["C", 0.1667, 0.6667, 0.2278], ["C", 0.3333, 0.0, 0.2278], ["C", 0.1667, 0.1667, 0.2278], ["C", 0.3333, 0.5, 0.2278], ["C", 0.5, 0.8333, 0.2278], ["C", 0.5, 0.3333, 0.2278], ["C", 0.6667, 0.6667, 0.2278], ["C", 0.8333, 0.0, 0.2278], ["C", 0.6667, 0.1667, 0.2278], ["C", 0.8333, 0.5, 0.2278], ["C", 0.0, 0.8333, 0.2278], ["C", 0.0, 0.3333, 0.2278], ["H", 0.1667, 0.6667, 0.2506], ["H", 0.3333, 0.0, 0.2506], ["H", 0.1667, 0.1667, 0.2506], ["H", 0.3333, 0.5, 0.2506], ["H", 0.5, 0.8333, 0.2506], ["H", 0.5, 0.3333, 0.2506], ["H", 0.6667, 0.6667, 0.2506], ["H", 0.8333, 0.0, 0.2506], ["H", 0.6667, 0.1667, 0.2506], ["H", 0.8333, 0.5, 0.2506], ["H", 0.0, 0.8333, 0.2506], ["H", 0.0, 0.3333, 0.2506], ["O", 0.1752, 0.3349, 0.966], ["O", 0.1947, 0.1622, 0.6871], ["N", 0.6361, 0.3183, 0.7933], ["N", 0.7313, 0.3622, 0.7392], ["B", 0.4216, 0.5363, 0.8836], ["N", 0.0148, 0.9976, 0.623], ["B", 0.7038, 0.82, 0.6458], ["N", 0.0009, 0.5541, 0.962], ["O", 0.9602, 0.9994, 0.9643], ["O", 0.7965, 0.0663, 0.7487], ["B", 0.6738, 0.6247, 0.8823], ["Hf", 0.8247, 0.2987, 0.877], ["N", 0.914, 0.9826, 0.7846], ["N", 0.9116, 0.6224, 0.6635], ["B", 0.838, 0.8238, 0.8472], ["B", 0.0342, 0.9533, 0.7878], ["B", 0.9416, 0.5498, 0.6864], ["O", 0.3061, 0.2221, 0.7338], ["B", 0.7868, 0.0012, 0.903], ["N", 0.0008, 0.5247, 0.6218], ["O", 0.5046, 0.3416, 0.6568], ["O", 0.8121, 0.1649, 0.9655], ["B", 0.4438, 0.3421, 0.7309], ["O", 0.7615, 0.3032, 0.8371], ["N", 0.4342, 0.2923, 0.92], ["B", 0.9703, 0.911, 0.7119], ["N", 0.2188, 0.9338, 0.8467], ["B", 0.0801, 0.6968, 0.9509], ["O", 0.5387, 0.5434, 0.8702], ["O", 0.5275, 0.3865, 0.7546], ["Hf", 0.6336, 0.6767, 0.9395], ["O", 0.8294, 0.3034, 0.9244], ["B", 0.1587, 0.3908, 0.8812], ["O", 0.6813, 0.8093, 0.6165], ["N", 0.5498, 0.7951, 0.6592], ["O", 0.9177, 0.521, 0.8912], ["O", 0.0353, 0.1855, 0.6572], ["B", 0.5956, 0.8714, 0.6829], ["O", 0.4842, 0.4016, 0.7044], ["N", 0.689, 0.8457, 0.9667], ["N", 0.3803, 0.1683, 0.6195], ["B", 0.7729, 0.2527, 0.9511], ["B", 0.9931, 0.7, 0.7777], ["O", 0.8144, 0.9675, 0.6545], ["O", 0.6675, 0.162, 0.6577], ["B", 0.3917, 0.1648, 0.9379], ["O", 0.1853, 0.3718, 0.6153], ["O", 0.9513, 0.8374, 0.688], ["N", 0.6483, 0.9535, 0.7062], ["O", 0.409, 0.889, 0.789], ["B", 0.8575, 0.5074, 0.7378], ["Hf", 0.1327, 0.4911, 0.6516], ["B", 0.6349, 0.3554, 0.7632], ["O", 0.2949, 0.4921, 0.8698], ["O", 0.8611, 0.654, 0.6162], ["O", 0.4834, 0.9664, 0.9675], ["N", 0.6974, 0.324, 0.9625], ["B", 0.2523, 0.8612, 0.8681], ["B", 0.5424, 0.1126, 0.6731], ["O", 0.6306, 0.2905, 0.8895], ["O", 0.4171, 0.1426, 0.8201], ["O", 0.3571, 0.7013, 0.9664], ["O", 0.3636, 0.6736, 0.6189], ["B", 0.5612, 0.3828, 0.683], ["B", 0.5665, 0.0234, 0.7202], ["B", 0.4094, 0.9479, 0.909], ["B", 0.7112, 0.2214, 0.6313], ["B", 0.8771, 0.0017, 0.7566], ["O", 0.2862, 0.6853, 0.664], ["N", 0.2758, 0.3987, 0.6609], ["O", 0.3862, 0.9215, 0.88], ["B", 0.9136, 0.651, 0.8235], ["O", 0.5107, 0.9636, 0.7445], ["N", 0.939, 0.781, 0.8372], ["N", 0.0375, 0.8467, 0.7671], ["O", 0.7135, 0.5948, 0.9084], ["O", 0.7865, 0.6386, 0.9626], ["B", 0.7695, 0.9852, 0.724], ["N", 0.1376, 0.0088, 0.8107], ["O", 0.739, 0.7159, 0.6584], ["O", 0.7865, 0.527, 0.8242], ["N", 0.6633, 0.9291, 0.8003], ["O", 0.0259, 0.6755, 0.8047], ["N", 0.5686, 0.1415, 0.7047], ["B", 0.1756, 0.2529, 0.6684], ["B", 0.0399, 0.6522, 0.8955], ["B", 0.5365, 0.9071, 0.7952], ["O", 0.1644, 0.3225, 0.9053], ["O", 0.1668, 0.8239, 0.965], ["O", 0.8103, 0.1937, 0.6175], ["B", 0.4026, 0.7248, 0.647], ["O", 0.8313, 0.935, 0.835], ["B", 0.5106, 0.2289, 0.9049], ["O", 0.4404, 0.1137, 0.7706], ["Hf", 0.3109, 0.3741, 0.9346], ["N", 0.2004, 0.8997, 0.6214], ["O", 0.9315, 0.5825, 0.7144], ["B", 0.8581, 0.7236, 0.6698], ["O", 0.3992, 0.8347, 0.9248], ["O", 0.0428, 0.7119, 0.9226], ["O", 0.9939, 0.4578, 0.6811], ["O", 0.4445, 0.4643, 0.6172], ["O", 0.7745, 0.0849, 0.8856], ["O", 0.033, 0.3632, 0.8693], ["N", 0.6548, 0.3096, 0.6192], ["B", 0.1525, 0.9091, 0.7471], ["B", 0.9495, 0.0499, 0.6459], ["B", 0.9231, 0.5937, 0.6336], ["N", 0.7958, 0.9118, 0.9214], ["B", 0.5155, 0.2825, 0.6319], ["O", 0.4402, 0.5731, 0.9131], ["B", 0.3143, 0.41, 0.6315], ["O", 0.3263, 0.1525, 0.9639], ["O", 0.4071, 0.0395, 0.6614], ["O", 0.1413, 0.7238, 0.8759], ["B", 0.0855, 0.8969, 0.8327], ["B", 0.4964, 0.1877, 0.7954], ["O", 0.7577, 0.7555, 0.8703], ["N", 0.4363, 0.0845, 0.9194], ["B", 0.1069, 0.9466, 0.6263], ["O", 0.9007, 0.5783, 0.7633], ["B", 0.4055, 0.9699, 0.7629], ["B", 0.4145, 0.8364, 0.9536], ["B", 0.8006, 0.9537, 0.8071], ["B", 0.3722, 0.026, 0.6307], ["B", 0.7313, 0.3801, 0.8183], ["B", 0.2179, 0.1335, 0.7135], ["N", 0.8791, 0.9432, 0.7276], ["O", 0.4683, 0.9865, 0.6162], ["O", 0.2719, 0.9032, 0.7459], ["O", 0.6877, 0.3848, 0.6894], ["O", 0.1247, 0.9841, 0.7227], ["B", 0.2778, 0.0418, 0.8242], ["Hf", 0.822, 0.4948, 0.9333], ["B", 0.6662, 0.2924, 0.7123], ["B", 0.8244, 0.9373, 0.9519], ["O", 0.4879, 0.5134, 0.9651]]}, "structure_after_r2scan": {"lattice_angstrom": [[9.228, 5.328, 0.0], [-9.228, 5.328, 0.0], [0.0, 0.0, 46.972]], "sites_fractional": [["Si", 0.0022, 0.5038, 0.5853], ["Si", 0.1737, 0.8415, 0.5842], ["Si", 0.0016, 0.0024, 0.5842], ["Si", 0.1688, 0.3381, 0.5808], ["Si", 0.342, 0.6706, 0.5837], ["Si", 0.3442, 0.1671, 0.584], ["Si", 0.4919, 0.494, 0.583], ["Si", 0.6708, 0.8289, 0.5836], ["Si", 0.4968, 0.9966, 0.582], ["Si", 0.6677, 0.3303, 0.5827], ["Si", 0.8375, 0.6617, 0.5828], ["Si", 0.829, 0.1707, 0.5831], ["C", 0.172, 0.6711, 0.5721], ["C", 0.3343, 0.0003, 0.5683], ["C", 0.1713, 0.1683, 0.5716], ["C", 0.3343, 0.5035, 0.5685], ["C", 0.5061, 0.8341, 0.5701], ["C", 0.5031, 0.3351, 0.5698], ["C", 0.6666, 0.6602, 0.5707], ["C", 0.8355, 0.0032, 0.5718], ["C", 0.6638, 0.1638, 0.5687], ["C", 0.8354, 0.4965, 0.5695], ["C", 0.002, 0.8355, 0.5707], ["C", 0.9999, 0.3352, 0.5705], ["Si", 0.1677, 0.6678, 0.5306], ["Si", 0.3331, 1.0, 0.5292], ["Si", 0.1677, 0.1663, 0.5303], ["Si", 0.3339, 0.5013, 0.5291], ["Si", 0.501, 0.8333, 0.5299], ["Si", 0.5007, 0.3336, 0.5298], ["Si", 0.6661, 0.6644, 0.5301], ["Si", 0.8338, 0.0007, 0.5303], ["Si", 0.6658, 0.166, 0.5293], ["Si", 0.8334, 0.4988, 0.5298], ["Si", 0.0008, 0.834, 0.5301], ["Si", 0.9994, 0.3341, 0.53], ["C", 0.1667, 0.5, 0.5165], ["C", 0.3333, 0.8333, 0.5165], ["C", 0.1667, 1.0, 0.5165], ["C", 0.3333, 0.3333, 0.5165], ["C", 0.5, 0.6667, 0.5165], ["C", 0.5, 0.1667, 0.5165], ["C", 0.6667, 0.5, 0.5165], ["C", 0.8333, 0.8333, 0.5165], ["C", 0.6667, 1.0, 0.5165], ["C", 0.8333, 0.3333, 0.5165], ["C", 0.0, 0.6667, 0.5165], ["C", 0.0, 0.1667, 0.5165], ["Si", 0.1667, 0.5, 0.4762], ["Si", 0.3333, 0.8333, 0.4762], ["Si", 0.1667, 1.0, 0.4762], ["Si", 0.3333, 0.3333, 0.4762], ["Si", 0.5, 0.6667, 0.4762], ["Si", 0.5, 0.1667, 0.4762], ["Si", 0.6667, 0.5, 0.4762], ["Si", 0.8333, 0.8333, 0.4762], ["Si", 0.6667, 1.0, 0.4762], ["Si", 0.8333, 0.3333, 0.4762], ["Si", 0.0, 0.6667, 0.4762], ["Si", 0.0, 0.1667, 0.4762], ["C", 0.1667, 0.6667, 0.4628], ["C", 0.3333, 0.0, 0.4628], ["C", 0.1667, 0.1667, 0.4628], ["C", 0.3333, 0.5, 0.4628], ["C", 0.5, 0.8333, 0.4628], ["C", 0.5, 0.3333, 0.4628], ["C", 0.6667, 0.6667, 0.4628], ["C", 0.8333, 0.0, 0.4628], ["C", 0.6667, 0.1667, 0.4628], ["C", 0.8333, 0.5, 0.4628], ["C", 0.0, 0.8333, 0.4628], ["C", 0.0, 0.3333, 0.4628], ["Si", 0.1667, 0.6667, 0.4226], ["Si", 0.3333, 0.0, 0.4226], ["Si", 0.1667, 0.1667, 0.4226], ["Si", 0.3333, 0.5, 0.4226], ["Si", 0.5, 0.8333, 0.4226], ["Si", 0.5, 0.3333, 0.4226], ["Si", 0.6667, 0.6667, 0.4226], ["Si", 0.8333, 0.0, 0.4226], ["Si", 0.6667, 0.1667, 0.4226], ["Si", 0.8333, 0.5, 0.4226], ["Si", 0.0, 0.8333, 0.4226], ["Si", 0.0, 0.3333, 0.4226], ["C", 1.0, 0.5, 0.4093], ["C", 0.1667, 0.8333, 0.4093], ["C", 0.0, 0.0, 0.4093], ["C", 0.1667, 0.3333, 0.4093], ["C", 0.3333, 0.6667, 0.4093], ["C", 0.3333, 0.1667, 0.4093], ["C", 0.5, 0.5, 0.4093], ["C", 0.6667, 0.8333, 0.4093], ["C", 0.5, 1.0, 0.4093], ["C", 0.6667, 0.3333, 0.4093], ["C", 0.8333, 0.6667, 0.4093], ["C", 0.8333, 0.1667, 0.4093], ["Si", 1.0, 0.5, 0.369], ["Si", 0.1667, 0.8333, 0.369], ["Si", 0.0, 0.0, 0.369], ["Si", 0.1667, 0.3333, 0.369], ["Si", 0.3333, 0.6667, 0.369], ["Si", 0.3333, 0.1667, 0.369], ["Si", 0.5, 0.5, 0.369], ["Si", 0.6667, 0.8333, 0.369], ["Si", 0.5, 1.0, 0.369], ["Si", 0.6667, 0.3333, 0.369], ["Si", 0.8333, 0.6667, 0.369], ["Si", 0.8333, 0.1667, 0.369], ["C", 0.1667, 0.6667, 0.3556], ["C", 0.3333, 0.0, 0.3556], ["C", 0.1667, 0.1667, 0.3556], ["C", 0.3333, 0.5, 0.3556], ["C", 0.5, 0.8333, 0.3556], ["C", 0.5, 0.3333, 0.3556], ["C", 0.6667, 0.6667, 0.3556], ["C", 0.8333, 0.0, 0.3556], ["C", 0.6667, 0.1667, 0.3556], ["C", 0.8333, 0.5, 0.3556], ["C", 0.0, 0.8333, 0.3556], ["C", 0.0, 0.3333, 0.3556], ["H", 0.1667, 0.6667, 0.3328], ["H", 0.3333, 0.0, 0.3328], ["H", 0.1667, 0.1667, 0.3328], ["H", 0.3333, 0.5, 0.3328], ["H", 0.5, 0.8333, 0.3328], ["H", 0.5, 0.3333, 0.3328], ["H", 0.6667, 0.6667, 0.3328], ["H", 0.8333, 0.0, 0.3328], ["H", 0.6667, 0.1667, 0.3328], ["H", 0.8333, 0.5, 0.3328], ["H", 0.0, 0.8333, 0.3328], ["H", 0.0, 0.3333, 0.3328], ["Si", 0.9989, 0.5085, 0.998], ["Si", 0.1644, 0.8315, 0.0004], ["Si", 0.9922, 0.9995, 0.9993], ["Si", 0.1639, 0.3326, 0.0001], ["Si", 0.3351, 0.6708, 0.0015], ["Si", 0.33, 0.1611, 0.9995], ["Si", 0.4953, 0.5015, 0.0005], ["Si", 0.6684, 0.8352, 0.0022], ["Si", 0.497, 0.9938, 0.0022], ["Si", 0.6696, 0.3294, 0.9983], ["Si", 0.8217, 0.6584, 0.9985], ["Si", 0.8282, 0.1651, 0.001], ["C", 0.1664, 0.6673, 0.0138], ["C", 0.3303, 0.9976, 0.0137], ["C", 0.1638, 0.1635, 0.0125], ["C", 0.3299, 0.5003, 0.0136], ["C", 0.501, 0.8318, 0.0154], ["C", 0.499, 0.3322, 0.0109], ["C", 0.6629, 0.6641, 0.014], ["C", 0.8329, 0.0029, 0.0149], ["C", 0.6618, 0.1633, 0.014], ["C", 0.8298, 0.4989, 0.013], ["C", 0.9935, 0.83, 0.0111], ["C", 0.9971, 0.3362, 0.0118], ["Si", 0.1663, 0.6662, 0.0536], ["Si", 0.3325, 0.9994, 0.0538], ["Si", 0.1658, 0.1655, 0.0531], ["Si", 0.3328, 0.5004, 0.0537], ["Si", 0.5004, 0.833, 0.0545], ["Si", 0.5003, 0.3332, 0.0527], ["Si", 0.6661, 0.6657, 0.0538], ["Si", 0.8335, 0.0009, 0.0542], ["Si", 0.6658, 0.1662, 0.0538], ["Si", 0.8326, 0.4999, 0.0531], ["Si", 0.9982, 0.8322, 0.0527], ["Si", 0.9995, 0.3345, 0.0529], ["C", 0.1667, 0.5, 0.0669], ["C", 0.3333, 0.8333, 0.0669], ["C", 0.1667, 1.0, 0.0669], ["C", 0.3333, 0.3333, 0.0669], ["C", 0.5, 0.6667, 0.0669], ["C", 0.5, 0.1667, 0.0669], ["C", 0.6667, 0.5, 0.0669], ["C", 0.8333, 0.8333, 0.0669], ["C", 0.6667, 1.0, 0.0669], ["C", 0.8333, 0.3333, 0.0669], ["C", 0.0, 0.6667, 0.0669], ["C", 0.0, 0.1667, 0.0669], ["Si", 0.1667, 0.5, 0.1072], ["Si", 0.3333, 0.8333, 0.1072], ["Si", 0.1667, 1.0, 0.1072], ["Si", 0.3333, 0.3333, 0.1072], ["Si", 0.5, 0.6667, 0.1072], ["Si", 0.5, 0.1667, 0.1072], ["Si", 0.6667, 0.5, 0.1072], ["Si", 0.8333, 0.8333, 0.1072], ["Si", 0.6667, 1.0, 0.1072], ["Si", 0.8333, 0.3333, 0.1072], ["Si", 0.0, 0.6667, 0.1072], ["Si", 0.0, 0.1667, 0.1072], ["C", 0.1667, 0.6667, 0.1206], ["C", 0.3333, 0.0, 0.1206], ["C", 0.1667, 0.1667, 0.1206], ["C", 0.3333, 0.5, 0.1206], ["C", 0.5, 0.8333, 0.1206], ["C", 0.5, 0.3333, 0.1206], ["C", 0.6667, 0.6667, 0.1206], ["C", 0.8333, 0.0, 0.1206], ["C", 0.6667, 0.1667, 0.1206], ["C", 0.8333, 0.5, 0.1206], ["C", 0.0, 0.8333, 0.1206], ["C", 0.0, 0.3333, 0.1206], ["Si", 0.1667, 0.6667, 0.1608], ["Si", 0.3333, 0.0, 0.1608], ["Si", 0.1667, 0.1667, 0.1608], ["Si", 0.3333, 0.5, 0.1608], ["Si", 0.5, 0.8333, 0.1608], ["Si", 0.5, 0.3333, 0.1608], ["Si", 0.6667, 0.6667, 0.1608], ["Si", 0.8333, 0.0, 0.1608], ["Si", 0.6667, 0.1667, 0.1608], ["Si", 0.8333, 0.5, 0.1608], ["Si", 0.0, 0.8333, 0.1608], ["Si", 0.0, 0.3333, 0.1608], ["C", 1.0, 0.5, 0.1741], ["C", 0.1667, 0.8333, 0.1741], ["C", 0.0, 0.0, 0.1741], ["C", 0.1667, 0.3333, 0.1741], ["C", 0.3333, 0.6667, 0.1741], ["C", 0.3333, 0.1667, 0.1741], ["C", 0.5, 0.5, 0.1741], ["C", 0.6667, 0.8333, 0.1741], ["C", 0.5, 1.0, 0.1741], ["C", 0.6667, 0.3333, 0.1741], ["C", 0.8333, 0.6667, 0.1741], ["C", 0.8333, 0.1667, 0.1741], ["Si", 1.0, 0.5, 0.2144], ["Si", 0.1667, 0.8333, 0.2144], ["Si", 0.0, 0.0, 0.2144], ["Si", 0.1667, 0.3333, 0.2144], ["Si", 0.3333, 0.6667, 0.2144], ["Si", 0.3333, 0.1667, 0.2144], ["Si", 0.5, 0.5, 0.2144], ["Si", 0.6667, 0.8333, 0.2144], ["Si", 0.5, 1.0, 0.2144], ["Si", 0.6667, 0.3333, 0.2144], ["Si", 0.8333, 0.6667, 0.2144], ["Si", 0.8333, 0.1667, 0.2144], ["C", 0.1667, 0.6667, 0.2278], ["C", 0.3333, 0.0, 0.2278], ["C", 0.1667, 0.1667, 0.2278], ["C", 0.3333, 0.5, 0.2278], ["C", 0.5, 0.8333, 0.2278], ["C", 0.5, 0.3333, 0.2278], ["C", 0.6667, 0.6667, 0.2278], ["C", 0.8333, 0.0, 0.2278], ["C", 0.6667, 0.1667, 0.2278], ["C", 0.8333, 0.5, 0.2278], ["C", 0.0, 0.8333, 0.2278], ["C", 0.0, 0.3333, 0.2278], ["H", 0.1667, 0.6667, 0.2506], ["H", 0.3333, 0.0, 0.2506], ["H", 0.1667, 0.1667, 0.2506], ["H", 0.3333, 0.5, 0.2506], ["H", 0.5, 0.8333, 0.2506], ["H", 0.5, 0.3333, 0.2506], ["H", 0.6667, 0.6667, 0.2506], ["H", 0.8333, 0.0, 0.2506], ["H", 0.6667, 0.1667, 0.2506], ["H", 0.8333, 0.5, 0.2506], ["H", 0.0, 0.8333, 0.2506], ["H", 0.0, 0.3333, 0.2506], ["O", 0.1768, 0.3354, 0.9661], ["O", 0.1885, 0.1447, 0.688], ["N", 0.6356, 0.3017, 0.7942], ["N", 0.7304, 0.3422, 0.7401], ["B", 0.4225, 0.5266, 0.8826], ["N", 0.0141, 0.9959, 0.6234], ["B", 0.7017, 0.8101, 0.646], ["N", 0.9996, 0.552, 0.9622], ["O", 0.9629, 0.9983, 0.9646], ["O", 0.7943, 0.041, 0.7492], ["B", 0.6693, 0.6134, 0.8811], ["Hf", 0.83, 0.2959, 0.8781], ["N", 0.9143, 0.9579, 0.7847], ["N", 0.9029, 0.6044, 0.6637], ["B", 0.8398, 0.8165, 0.8483], ["B", 0.0329, 0.927, 0.7876], ["B", 0.9312, 0.5306, 0.6866], ["O", 0.3064, 0.1967, 0.7342], ["B", 0.7895, 0.9982, 0.9029], ["N", 0.9998, 0.5157, 0.6221], ["O", 0.508, 0.3386, 0.6574], ["O", 0.8135, 0.1603, 0.966], ["B", 0.4422, 0.3205, 0.7316], ["O", 0.754, 0.2987, 0.8398], ["N", 0.4352, 0.2941, 0.9228], ["B", 0.9696, 0.8905, 0.7117], ["N", 0.2197, 0.9157, 0.8473], ["B", 0.0769, 0.6941, 0.9513], ["O", 0.5342, 0.5188, 0.8704], ["O", 0.5251, 0.3639, 0.7554], ["Hf", 0.6401, 0.6774, 0.9388], ["O", 0.8414, 0.3025, 0.9252], ["B", 0.1615, 0.3874, 0.8803], ["O", 0.6832, 0.8051, 0.6166], ["N", 0.5437, 0.7795, 0.659], ["O", 0.9276, 0.5188, 0.8913], ["O", 0.0304, 0.1751, 0.6591], ["B", 0.592, 0.8504, 0.6832], ["O", 0.481, 0.3853, 0.7055], ["N", 0.6913, 0.8447, 0.9663], ["N", 0.3819, 0.1645, 0.6199], ["B", 0.7787, 0.2511, 0.9514], ["B", 0.9943, 0.675, 0.7787], ["O", 0.8106, 0.9562, 0.6554], ["O", 0.6659, 0.1516, 0.6575], ["B", 0.3901, 0.1613, 0.9388], ["O", 0.183, 0.364, 0.6158], ["O", 0.9517, 0.825, 0.6868], ["N", 0.6495, 0.9334, 0.7062], ["O", 0.415, 0.8687, 0.7893], ["B", 0.8602, 0.4848, 0.7386], ["Hf", 0.1216, 0.4692, 0.652], ["B", 0.6342, 0.3352, 0.7639], ["O", 0.2965, 0.4859, 0.8686], ["O", 0.8668, 0.6524, 0.6165], ["O", 0.483, 0.9654, 0.9678], ["N", 0.7018, 0.3214, 0.9624], ["B", 0.2634, 0.8554, 0.8692], ["B", 0.5422, 0.1003, 0.6733], ["O", 0.6487, 0.3127, 0.8954], ["O", 0.4161, 0.1199, 0.8197], ["O", 0.354, 0.7004, 0.9665], ["O", 0.3645, 0.6683, 0.6184], ["B", 0.5598, 0.3698, 0.6841], ["B", 0.5663, 0.0021, 0.72], ["B", 0.4166, 0.9527, 0.9091], ["B", 0.7107, 0.2154, 0.6315], ["B", 0.8739, 0.9744, 0.7569], ["O", 0.2789, 0.6619, 0.6639], ["N", 0.2744, 0.3819, 0.6612], ["O", 0.4001, 0.9288, 0.8801], ["B", 0.9044, 0.6374, 0.8253], ["O", 0.5083, 0.937, 0.7438], ["N", 0.9383, 0.7657, 0.8409], ["N", 0.0332, 0.8177, 0.7668], ["O", 0.7199, 0.598, 0.9073], ["O", 0.7845, 0.6337, 0.9626], ["B", 0.7678, 0.961, 0.7244], ["N", 0.1364, 0.98, 0.8103], ["O", 0.7353, 0.7045, 0.6583], ["O", 0.7734, 0.5168, 0.8245], ["N", 0.6704, 0.9134, 0.8021], ["O", 0.0165, 0.6591, 0.807], ["N", 0.5689, 0.1221, 0.7051], ["B", 0.1731, 0.2387, 0.6696], ["B", 0.0474, 0.6502, 0.8965], ["B", 0.543, 0.8888, 0.7961], ["O", 0.1688, 0.325, 0.9053], ["O", 0.1656, 0.8218, 0.9651], ["O", 0.8102, 0.1878, 0.6175], ["B", 0.3973, 0.7086, 0.6469], ["O", 0.853, 0.9378, 0.8359], ["B", 0.5183, 0.2379, 0.9077], ["O", 0.4528, 0.0941, 0.7706], ["Hf", 0.3139, 0.3819, 0.9348], ["N", 0.1989, 0.897, 0.6215], ["O", 0.9234, 0.5639, 0.7146], ["B", 0.8542, 0.7097, 0.6695], ["O", 0.3975, 0.8363, 0.9251], ["O", 0.0369, 0.7077, 0.923], ["O", 0.9814, 0.4363, 0.681], ["O", 0.4428, 0.4576, 0.6174], ["O", 0.7706, 0.0805, 0.8861], ["O", 0.0335, 0.3546, 0.8686], ["N", 0.6559, 0.3052, 0.6197], ["B", 0.1498, 0.8828, 0.7472], ["B", 0.9452, 0.041, 0.6468], ["B", 0.9211, 0.5837, 0.6338], ["N", 0.8026, 0.9117, 0.9213], ["B", 0.5173, 0.2797, 0.6325], ["O", 0.4449, 0.5741, 0.9117], ["B", 0.3126, 0.3997, 0.632], ["O", 0.3216, 0.1409, 0.9646], ["O", 0.4064, 0.0312, 0.6617], ["O", 0.1615, 0.7199, 0.8795], ["B", 0.0845, 0.8753, 0.8338], ["B", 0.4994, 0.167, 0.7957], ["O", 0.736, 0.7441, 0.8679], ["N", 0.4413, 0.0887, 0.9196], ["B", 0.1063, 0.9444, 0.6268], ["O", 0.9188, 0.5486, 0.7642], ["B", 0.4096, 0.9481, 0.7632], ["B", 0.4119, 0.8359, 0.9539], ["B", 0.8102, 0.9421, 0.8081], ["B", 0.3717, 0.0211, 0.6309], ["B", 0.7234, 0.3701, 0.8194], ["B", 0.2156, 0.1113, 0.7139], ["N", 0.876, 0.9165, 0.728], ["O", 0.4665, 0.9805, 0.6162], ["O", 0.2725, 0.8845, 0.7473], ["O", 0.6822, 0.3654, 0.6906], ["O", 0.1231, 0.9615, 0.7226], ["B", 0.2767, 0.0179, 0.8239], ["Hf", 0.8187, 0.4883, 0.932], ["B", 0.6629, 0.2723, 0.7132], ["B", 0.8276, 0.937, 0.9519], ["O", 0.4893, 0.5203, 0.9652]]}, "definitions": "The barrier for holes is the channel's valence edge less the insulator's, and that for electrons is the insulator's conduction edge less the channel's. By our own rule, the glass's valence edge passes over one filled level for every 20 anions, which in oxides usually puts it 0.2 to 0.7 eV under the highest, and with nitrogen can put it further. Its conduction edge passes over up to as many empty levels that are spread over fewer than ten atoms.", "run_times": ["r²SCAN and HSE06 on the channel's crystal (8 atoms): 8 s on 16 vCPUs (Intel Xeon).", "melt, quench and vibrations of the glass with PET-MAD, 6 runs (134 atoms): 1,932 to 4,497 s each on 4 vCPUs (AMD EPYC, Intel Xeon).", "r²SCAN relaxation of the glass in the DFT code, 6 runs (134 atoms): 381 to 824 s each on 16 vCPUs (AMD EPYC, Intel Xeon).", "levels of the glass in the DFT code, once with HSE06 and twice with dielectric-dependent PBE0, 6 runs (134 atoms): 260 to 467 s each on 16 vCPUs (AMD EPYC).", "melt and quench of the insulator on the channel with PET-MAD, 10 runs (305 atoms): 695 to 1,688 s each on 16 vCPUs (AMD EPYC, Intel Xeon).", "r²SCAN relaxation of the stack in the DFT code, 10 runs (401 atoms): 182 to 498 s each on 16 vCPUs (AMD EPYC, Intel Xeon)."]}